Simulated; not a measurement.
{"formula": "Sr2Pd6AlSi", "space_group": "C2/m", "property": "plasma frequency and Fermi velocity", "method": {"name": "r²SCAN", "program": "The DFT code and BoltzTraP2 26.3.1", "known_error": "In our tests on 28 metals, its plasma frequencies missed the measured ones by 13% in the median and were mostly too high, most of all in the magnets Fe and FeSn, at 1.7 and 2.6 times the measured."}, "notes": ["BoltzTraP2 interpolated the bands from 2114 irreducible k-points. The sums over the Fermi surface are at 300 K, without spin–orbit coupling. The plasma frequency is Drude's, unscreened. All electrons are taken to have one mean free path λ, which isn't calculated. Correlations that make electrons heavier are left out."], "values": {"plasma_frequency_eV": 3.32, "rms_fermi_velocity_1e5_m_per_s": 5.09, "resistivity_times_mean_free_path_1e-16_ohm_m2": 25.0, "lowest_plasma_frequency_eV": 2.94, "highest_plasma_frequency_eV": 3.83, "resistivity_times_mean_free_path_along_best_axis_1e-16_ohm_m2": 19.5, "resistivity_times_mean_free_path_along_worst_axis_1e-16_ohm_m2": 29.3}, "structure": {"cell": {"a": 11.742, "b": 5.736, "c": 7.837, "beta": 129.1}, "sites": [["Sr", "4i", 0.2587, 0, 0.8044], ["Pd", "4i", 0.2504, 0, 0.3672], ["Pd", "8j", 0.0231, 0.2434, 0.287], ["Al", "2a", 0, 0, 0], ["Si", "2d", 0, 0.5, 0.5]], "relaxed_in": "r²SCAN", "starting_structure": "a calculated one from the Alexandria database"}, "ground_state": {"method": "r²SCAN", "program": "dft", "energy_above_hull_meV_per_atom": 90, "magnetic_order": "none"}, "notes_on_the_results": {"notes": ["The plasma frequency is 3.83 eV along [10−1], 3.12 along b and 2.94 at 21° from the normal to the ab plane, with a root mean square of 3.32. On their own k-mesh, these sums have 0.33 states per eV and atom at the Fermi level.", "The resistivity times λ is 19.5 × 10⁻¹⁶ Ω m² at 18° from a, 28.8 along b and 29.3 at 18° from the normal to the ab plane, with a harmonic mean of 25.0."]}, "run_times": {"this_property": ["r²SCAN single point with band energies, 8 runs (10 atoms, 245 k-points): from 6 s (bands at 106 k-points) to 40 s (bands at 1,057 k-points) on 16 vCPUs, summing to 2.7 min.", "BoltzTraP2, band interpolation and Boltzmann transport, 4 runs (10 atoms, 5 bands): from 4 s (106 irreducible k-points) to 19 s (2,114 irreducible k-points) on 4 vCPUs (Intel Xeon), summing to 33 s.", "Together these used 45 vCPU-minutes."]}}